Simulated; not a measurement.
{"formula": "La2TaIr4Si3", "space_group": "P-4m2", "property": "orbital make-up of the electronic states", "method": {"name": "r²SCAN, with Löwdin's projections of the states", "program": "our DFT code", "known_error": "In our tests on 61 crystals, our DFT code and VASP agreed within 0.05 eV on a centre and 1 point on a share nine times in ten, but another choice of orbitals often changes a share by 10 to 60% of itself, and typically moves a centre by 0.1 eV, or by 0.3 for an early metal's d and 0.7 for a metal's p."}, "notes": ["Our DFT code projects the states on free atoms' orbitals, made orthogonal by Löwdin's method, and our own script averages over energy, so counts and shares are approximate.", "A shell's centre is the mean energy of the middle 80% of its filled states, over all its element's atoms, and its marks are the means around their 10% and 90% points. Its count includes its share of the bonds, so a formally empty shell has one too.", "Energies are from the Fermi level, and states are counted down to −12 eV, or −17 for La 5d, Ta 5d and Si 3p. A shell may have gaps between its marks, so its centre is a mean and needn't be a level. Weight in a distant band can pull a mark far out, and the centre too.", "Densities of states are of both spins, and are converged to about 5%, except beside narrow peaks and in dips. Those at the Fermi level are averaged over about 0.1 eV, so beside a steep edge they take in its tail.", "The rest of the states lies in shells that aren't named, such as most elements' outer s, or in no orbital, as between the atoms. Most metals' empty p shells aren't projected on, so their neighbours' counts and shares take in part of that weight.", "The d shell of La is wide enough to take in part of the neighbours' states, so its weight in the filled states and at the Fermi level can be too high.", "The f shell of La is empty in the free atom, so its count is mixed in from other states, and its weight in the filled states and at the Fermi level depends much on the projection.", "These states are calculated without spin–orbit coupling, which would split Ir 5d and Ta 5d."], "values": {"filled_shells": {"La 5d": {"electrons_per_atom": 2.2, "centre_eV": -2.88, "lower_mark_eV": -7.5, "upper_mark_eV": -0.3}, "La 4f": {"electrons_per_atom": 0.2, "centre_eV": -2.23, "lower_mark_eV": -5.1, "upper_mark_eV": -0.2}, "Ta 5d": {"electrons_per_atom": 3.9, "centre_eV": -3.09, "lower_mark_eV": -6.0, "upper_mark_eV": -0.4}, "Ir 5d": {"electrons_per_atom": 8.0, "centre_eV": -3.45, "lower_mark_eV": -5.5, "upper_mark_eV": -1.6}, "Si 3p": {"electrons_per_atom": 2.8, "centre_eV": -4.07, "lower_mark_eV": -6.7, "upper_mark_eV": -0.8}}, "states_at_the_fermi_level_per_eV_per_atom": 0.7, "mean_states_per_eV_per_atom_in_ranges_from_the_fermi_level": {"−1.5 to 0 eV": 0.54, "−0.3 to 0 eV": 0.52, "0 to 0.3 eV": 0.58, "0 to 1.5 eV": 0.46}, "shares_at_the_fermi_level_percent": {"La 5d": 26, "Ta 5d": 26, "Ir 5d": 21, "Si 3p": 13, "La 4f": 3, "the rest": 10}, "states_at_the_fermi_level_per_eV_per_atom_of_its_element": {"La 5d": 0.93, "La 4f": 0.12, "Ta 5d": 1.8, "Ir 5d": 0.37, "Si 3p": 0.3}}, "structure": {"cell": {"a": 4.194, "c": 10.393}, "sites": [["La", "2g", 0, 0.5, 0.2564], ["Ta", "1a", 0, 0, 0], ["Ir", "1c", 0.5, 0.5, 0.5], ["Ir", "1d", 0, 0, 0.5], ["Ir", "2g", 0, 0.5, 0.8614], ["Si", "1b", 0.5, 0.5, 0], ["Si", "2g", 0, 0.5, 0.6222]], "relaxed_in": "r²SCAN", "starting_structure": "a calculated one from the Alexandria database"}, "ground_state": {"method": "r²SCAN", "program": "our DFT code", "energy_above_hull_meV_per_atom": 13, "magnetic_order": "none"}, "notes_on_the_results": {"notes": ["Within 1.5 eV of the Fermi level the density of states, per eV and atom and averaged over about 0.1 eV, is highest (0.73) at +0.05 eV. Within 1.5 eV of the Fermi level it is lowest (0.22) at +1.40 eV."]}, "run_times": {"this_property": ["Our DFT code, r²SCAN single point with density of states (10 atoms, 324 k-points, 1,792-point k-mesh for the density of states): 30 s on 16 vCPUs (AMD EPYC)."]}}